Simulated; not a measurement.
{"material": "amorphous SiO₂/largely crystalline HfO₂ with an oxide layer of 50% Mo and 50% Ti", "family": "dipole layers between amorphous silica and largely crystalline hafnia", "design": {"dopant": "Mo", "codopant": "Ti", "share": 50}, "added_cations_1e14_per_cm2": {"Mo": 3.63, "Ti": 3.63}, "method": "Learned potentials made this structure. NEP89 quenched the two films, and PET-MAD relaxed them, and then, with every mass set to 25 u, melted the middle of the stack at 5000 K, held it at 3200 K for 4.5 ps, cooled it to 1400 K in 9 ps and then to 100 K, and relaxed it. r²SCAN at 500 eV (PAW, Γ point, dipole correction) then relaxed it for up to 12 steps, towards 0.12 eV/Å. Atoms tagged 0 stayed where the potentials put them, and those tagged 2 moved as one body. The undoped stacks' and crystalline oxides' values were calculated beforehand in the DFT code, with the same PAW files. A threshold shift is the vacuum step of a blank, which is the same stack with a layer of HfO₂, less this stack's.", "check_against_measurements": "This method missed its check: for six elements, differences between mean shifts were 0.32 V off, where 0.25 was allowed and predicting no change gives 0.44. That supports a large change's direction, and not its size. The other quantities are unchecked. No measured shift was compared for Mo. Measured with Ti alone, in other stacks: about +0.25 V for 1 nm of its oxide (Maeng et al., Applied Physics Letters 96, 082905, 2010).", "limits": "There is no silicon channel, gate metal or fixed charge, and the layer was put at the interface by hand. The potentials have no explicit long-range electrostatics. PET-MAD's energies favour large dipoles more than r²SCAN's do, so it probably exaggerates differences between layers. The slab's free faces can set its gap. The melt's height is fixed by an assumed volume for each oxide, which the added thickness mostly repeats.", "note": "This is one small glass. Its step scatters from glass to glass by 0.6 to 1.2 V, depending on the layer, so only the mean of many is a prediction. A state's shares are as the DFT code divides it among the atoms, and another division would give other shares.", "zero_of_the_shifts": "The blank only adds HfO₂ to HfO₂, which should shift nothing, yet its vacuum step lies 0.26 ± 0.05 V from that of the stack with no layer, for an unknown cause. So the zero of these shifts is unsure by about that much, and those from the blank were mostly more negative than the measured ones.", "threshold_shift_of_all_cells_V": {"mean": -0.268, "standard_error": 0.067, "cells": 127, "mean_from_the_stack_with_no_layer": -0.002}, "r2SCAN": {"vacuum_step_hafnia_less_silica_eV": -0.332, "slab_gap_eV": 2.336, "highest_filled_state_shares": {"O": 0.94, "Si": 0.0, "Hf": 0.05, "Mo": 0.01, "Ti": 0.0}, "lowest_empty_state_shares": {"O": 0.37, "Si": 0.0, "Hf": 0.04, "Mo": 0.57, "Ti": 0.02}, "threshold_shift_V": -0.122, "largest_force_left_eV_per_angstrom": 0.087, "dopants": {"Mo": {"effective_coordination_number": 4.3, "oxygen_bond_angstrom": 1.814, "share_of_its_oxygens_on_Si": 0.11, "share_of_its_oxygens_on_Hf": 0.68}, "Ti": {"effective_coordination_number": 4.42, "oxygen_bond_angstrom": 1.867, "share_of_its_oxygens_on_Si": 0.06, "share_of_its_oxygens_on_Hf": 0.75}}, "Si_O_Si_bridges": 44, "oxygens_on_one_Si": 8, "O_O_bonds": 0}, "structure_from_the_learned_potentials": {"cell_angstrom": [10.5, 10.5, 30.0], "elements": "O O Si Si Si O O O Si O O Si O O Si O Si O Si Si O O O O O Si O Si O O O O Si O Si Si O O Si O O O O Si O O O O O O Si O O Si O O O O O O Si O Si O Si Si O O O Si Si O O O O O O O Hf O O Hf O Hf O Hf Hf O Hf O Hf Hf O O Hf O O O Hf O O O O O O Hf O O Hf O O Hf O O Hf O Hf O Hf O Hf Hf Hf O Hf O Hf O O O Hf O O O O O O O O O Hf O O Hf Mo O O Mo O O O O O Mo O Ti Ti Ti O O O O O Ti O O Mo O O O O O", "tags": "1110001110011001101110100001111000000010001001111010111100111110101110002211112111212211122112112221222112211121111121111221221112121211221111121111111111111111111111111111", "positions_angstrom": [[5.169, 8.901, 10.56], [9.614, 0.736, 10.689], [0.679, 6.107, 11.173], [5.177, 0.056, 6.933], [10.236, 8.836, 7.319], [8.065, 0.122, 8.632], [0.83, 1.987, 12.33], [1.566, 0.048, 10.585], [6.198, 1.031, 12.629], [1.141, 4.42, 7.712], [4.697, 5.555, 5.752], [1.588, 3.212, 11.549], [6.207, 10.029, 13.251], [2.021, 5.082, 5.348], [1.091, 3.98, 6.146], [1.748, 6.804, 12.175], [2.87, 7.028, 13.361], [6.965, 6.523, 6.896], [9.075, 10.043, 9.739], [4.798, 4.826, 9.542], [1.145, 6.284, 9.604], [5.476, 10.496, 8.496], [8.025, 6.78, 9.32], [4.266, 1.364, 6.534], [8.49, 2.088, 6.903], [3.159, 6.142, 5.878], [2.283, 10.496, 5.562], [5.277, 10.464, 10.085], [0.626, 4.505, 11.483], [1.883, 2.579, 10.083], [5.091, 6.26, 10.25], [9.384, 10.019, 6.523], [2.674, 8.983, 6.076], [4.204, 9.258, 6.654], [2.622, 1.268, 6.546], [8.585, 3.684, 6.56], [8.774, 4.814, 7.74], [2.877, 6.382, 7.465], [2.416, 1.099, 9.698], [6.706, 0.15, 6.327], [2.934, 7.616, 5.194], [1.292, 8.655, 6.908], [10.011, 2.075, 16.69], [8.154, 0.487, 7.054], [1.854, 2.555, 5.968], [8.398, 8.976, 10.739], [3.206, 4.717, 9.357], [0.056, 8.447, 17.56], [5.114, 3.549, 10.48], [9.471, 7.399, 7.126], [4.594, 3.362, 12.026], [7.084, 4.106, 5.969], [6.922, 7.262, 11.818], [0.438, 0.568, 11.623], [6.398, 0.724, 11.01], [4.303, 7.424, 12.58], [10.009, 3.853, 5.713], [5.543, 4.683, 8.116], [2.368, 8.031, 14.507], [9.657, 6.699, 11.377], [8.288, 7.371, 10.812], [5.534, 4.417, 12.799], [9.969, 9.764, 14.094], [2.164, 1.002, 8.106], [5.314, 7.465, 11.303], [2.068, 5.464, 8.529], [7.133, 2.061, 13.548], [3.909, 0.821, 10.209], [4.789, 1.861, 12.627], [8.352, 6.4, 7.758], [6.032, 5.204, 6.642], [10.206, 9.215, 8.9], [9.38, 3.311, 23.161], [1.874, 10.171, 22.542], [9.99, 1.698, 21.211], [7.995, 0.732, 17.775], [5.391, 8.636, 17.589], [2.189, 6.841, 19.088], [3.316, 8.572, 22.991], [9.758, 6.47, 19.458], [7.488, 4.658, 20.912], [9.081, 8.343, 19.29], [9.958, 8.655, 24.806], [5.842, 3.758, 21.821], [1.904, 1.576, 24.467], [3.085, 1.535, 22.804], [6.976, 8.539, 14.286], [5.003, 5.727, 21.946], [3.604, 1.873, 19.456], [4.134, 3.353, 22.957], [8.691, 1.392, 22.956], [0.749, 0.0, 20.803], [0.19, 8.57, 20.546], [6.815, 4.727, 23.702], [5.915, 10.437, 21.862], [9.244, 4.992, 17.202], [9.771, 7.005, 22.92], [7.217, 7.718, 24.732], [5.942, 6.591, 23.781], [9.77, 0.079, 19.286], [9.885, 10.146, 22.666], [1.509, 3.527, 22.668], [1.985, 8.623, 24.621], [2.932, 8.145, 21.096], [5.271, 9.218, 20.239], [0.631, 6.898, 24.381], [1.728, 6.787, 22.682], [2.092, 1.834, 20.959], [6.161, 7.424, 20.754], [4.509, 0.475, 18.261], [1.897, 5.002, 24.69], [8.008, 1.32, 15.792], [7.378, 7.062, 19.079], [7.615, 3.244, 15.916], [6.864, 4.058, 14.211], [6.455, 5.222, 17.633], [8.724, 5.215, 22.922], [7.862, 8.82, 20.911], [0.662, 3.419, 20.752], [4.781, 6.734, 19.344], [0.986, 6.695, 20.698], [3.028, 5.148, 22.982], [0.516, 3.36, 24.362], [4.538, 3.679, 20.164], [8.387, 8.514, 23.327], [9.9, 1.394, 24.649], [3.507, 8.62, 19.214], [10.251, 5.047, 21.396], [0.533, 6.622, 15.734], [7.384, 10.308, 23.325], [3.551, 5.223, 19.072], [9.921, 5.185, 24.702], [8.952, 8.487, 14.094], [5.401, 8.363, 22.544], [7.425, 6.846, 22.342], [2.299, 4.963, 20.783], [3.946, 6.738, 24.042], [4.312, 10.495, 23.229], [5.938, 1.558, 16.387], [6.812, 2.114, 22.516], [8.175, 4.989, 18.988], [5.921, 7.206, 15.351], [4.608, 1.308, 21.082], [0.692, 10.244, 24.255], [1.246, 8.254, 16.232], [3.428, 5.684, 17.047], [1.666, 3.218, 18.796], [5.239, 10.329, 16.717], [7.43, 0.962, 20.444], [6.956, 9.89, 15.775], [4.084, 10.179, 15.525], [3.152, 5.622, 14.152], [0.253, 9.886, 12.696], [8.556, 1.556, 19.274], [2.366, 10.303, 19.565], [5.975, 3.376, 17.207], [3.467, 4.686, 15.628], [9.21, 6.135, 15.894], [3.004, 3.646, 12.198], [2.058, 1.111, 17.093], [2.686, 8.577, 17.189], [8.24, 5.483, 14.464], [0.556, 9.697, 15.312], [6.362, 7.06, 17.124], [1.877, 3.576, 15.812], [9.153, 0.602, 14.378], [1.161, 2.536, 17.083], [9.503, 3.231, 19.349], [8.115, 7.445, 16.67], [7.176, 3.019, 18.62], [5.249, 4.113, 15.459], [4.219, 3.243, 17.796]]}, "structure_after_r2SCAN": {"cell_angstrom": [10.5, 10.5, 30.0], "elements": "O O Si Si Si O O O Si O O Si O O Si O Si O Si Si O O O O O Si O Si O O O O Si O Si Si O O Si O O O O Si O O O O O O Si O O Si O O O O O O Si O Si O Si Si O O O Si Si O O O O O O O Hf O O Hf O Hf O Hf Hf O Hf O Hf Hf O O Hf O O O Hf O O O O O O Hf O O Hf O O Hf O O Hf O Hf O Hf O Hf Hf Hf O Hf O Hf O O O Hf O O O O O O O O O Hf O O Hf Mo O O Mo O O O O O Mo O Ti Ti Ti O O O O O Ti O O Mo O O O O O", "tags": "1110001110011001101110100001111000000010001001111010111100111110101110002211112111212211122112112221222112211121111121111221221112121211221111121111111111111111111111111111", "positions_angstrom": [[5.191, 8.829, 10.488], [9.616, 0.705, 10.704], [0.692, 6.06, 11.157], [5.177, 0.056, 6.933], [10.236, 8.836, 7.319], [8.065, 0.122, 8.632], [0.85, 1.92, 12.32], [1.565, 0.017, 10.529], [6.252, 0.887, 12.582], [1.141, 4.42, 7.712], [4.697, 5.555, 5.752], [1.618, 3.15, 11.558], [6.273, 9.879, 13.174], [2.021, 5.082, 5.348], [1.091, 3.98, 6.146], [1.774, 6.773, 12.122], [2.918, 6.958, 13.282], [6.965, 6.523, 6.896], [9.071, 10.031, 9.738], [4.798, 4.767, 9.54], [1.121, 6.265, 9.587], [5.476, 10.496, 8.496], [8.025, 6.769, 9.316], [4.266, 1.364, 6.534], [8.49, 2.088, 6.903], [3.159, 6.142, 5.878], [2.283, 10.496, 5.562], [5.279, 10.408, 10.071], [0.678, 4.463, 11.494], [1.915, 2.554, 10.081], [5.151, 6.176, 10.262], [9.384, 10.019, 6.523], [2.674, 8.983, 6.076], [4.204, 9.258, 6.654], [2.622, 1.268, 6.546], [8.585, 3.684, 6.56], [8.774, 4.814, 7.74], [2.877, 6.382, 7.465], [2.436, 1.075, 9.69], [6.706, 0.15, 6.327], [2.934, 7.616, 5.194], [1.292, 8.655, 6.908], [10.109, 1.904, 16.468], [8.154, 0.487, 7.054], [1.854, 2.555, 5.968], [8.414, 8.944, 10.729], [3.2, 4.731, 9.376], [0.032, 8.168, 17.405], [5.08, 3.435, 10.414], [9.471, 7.399, 7.126], [4.631, 3.228, 11.98], [7.084, 4.106, 5.969], [6.95, 7.235, 11.816], [0.463, 0.505, 11.601], [6.434, 0.637, 10.958], [4.332, 7.404, 12.526], [10.009, 3.853, 5.713], [5.543, 4.683, 8.116], [2.423, 7.942, 14.441], [9.668, 6.637, 11.361], [8.318, 7.343, 10.805], [5.598, 4.29, 12.705], [10.003, 9.582, 13.956], [2.164, 1.002, 8.106], [5.346, 7.417, 11.266], [2.068, 5.464, 8.529], [7.224, 1.917, 13.431], [3.912, 0.759, 10.226], [4.848, 1.737, 12.606], [8.352, 6.4, 7.758], [6.032, 5.204, 6.642], [10.206, 9.215, 8.9], [9.45, 3.075, 22.965], [1.944, 9.936, 22.346], [10.035, 1.471, 20.983], [8.13, 0.534, 17.594], [5.445, 8.39, 17.403], [2.254, 6.587, 18.887], [3.387, 8.336, 22.795], [9.814, 6.248, 19.306], [7.558, 4.435, 20.715], [9.16, 8.138, 19.134], [10.029, 8.42, 24.61], [5.916, 3.526, 21.646], [1.975, 1.341, 24.271], [3.156, 1.3, 22.608], [7.042, 8.323, 14.154], [5.077, 5.494, 21.763], [3.677, 1.636, 19.282], [4.204, 3.118, 22.761], [8.761, 1.157, 22.76], [0.826, -0.233, 20.608], [0.273, 8.337, 20.381], [6.885, 4.492, 23.506], [5.992, 10.195, 21.672], [9.324, 4.83, 17.024], [9.841, 6.77, 22.724], [7.287, 7.483, 24.536], [6.012, 6.356, 23.585], [9.84, -0.176, 19.112], [9.955, 9.911, 22.47], [1.58, 3.292, 22.472], [2.056, 8.388, 24.425], [2.999, 7.908, 20.904], [5.336, 8.984, 20.039], [0.701, 6.662, 24.185], [1.798, 6.551, 22.486], [2.152, 1.61, 20.769], [6.24, 7.192, 20.558], [4.59, 0.266, 18.071], [1.967, 4.767, 24.494], [8.097, 1.158, 15.643], [7.458, 6.871, 18.854], [7.695, 3.081, 15.778], [6.956, 3.896, 14.082], [6.521, 4.99, 17.492], [8.794, 4.979, 22.726], [7.906, 8.612, 20.753], [0.742, 3.201, 20.552], [4.849, 6.493, 19.175], [1.053, 6.457, 20.506], [3.098, 4.912, 22.786], [0.587, 3.124, 24.166], [4.606, 3.453, 19.997], [8.457, 8.279, 23.131], [9.971, 1.159, 24.453], [3.578, 8.376, 19.038], [10.332, 4.808, 21.217], [0.618, 6.441, 15.525], [7.454, 10.073, 23.129], [3.628, 4.978, 18.893], [9.991, 4.95, 24.506], [9.011, 8.298, 13.892], [5.471, 8.127, 22.348], [7.495, 6.614, 22.144], [2.372, 4.73, 20.592], [4.017, 6.503, 23.846], [4.382, 10.26, 23.033], [6.037, 1.355, 16.235], [6.884, 1.882, 22.328], [8.26, 4.784, 18.806], [5.922, 6.968, 15.148], [4.675, 1.069, 20.892], [0.763, 10.009, 24.059], [1.279, 8.083, 16.094], [3.563, 5.483, 16.867], [1.743, 3.008, 18.582], [5.341, 10.096, 16.563], [7.517, 0.72, 20.259], [7.046, 9.68, 15.649], [4.205, 9.952, 15.353], [3.231, 5.535, 14.004], [0.353, 9.757, 12.604], [8.653, 1.343, 19.115], [2.457, 10.08, 19.389], [6.046, 3.144, 17.052], [3.558, 4.521, 15.431], [9.304, 5.964, 15.705], [3.047, 3.512, 12.215], [2.135, 0.912, 16.865], [2.69, 8.434, 17.078], [8.348, 5.302, 14.271], [0.531, 9.527, 15.227], [6.388, 6.809, 16.917], [1.993, 3.385, 15.583], [9.169, 0.413, 14.19], [1.265, 2.352, 16.859], [9.592, 3.029, 19.149], [8.098, 7.239, 16.353], [7.262, 2.774, 18.461], [5.325, 3.917, 15.322], [4.294, 3.006, 17.647]]}, "run_times": ["melt and quench of 2 cells with the learned potential PET-MAD, 64 runs (172 atoms): 2,129 to 6,232 s each on 4 vCPUs (AMD EPYC, Intel Xeon).", "r²SCAN relaxation, 128 runs (172 atoms): 163 to 1,168 s each on 16 vCPUs (AMD EPYC, Intel Xeon).", "HSE06 single point, 4 runs (172 atoms): 788 to 1,011 s each on 16 vCPUs (AMD EPYC)."]}